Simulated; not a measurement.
{"formula": "Ca2Pt2Ga", "space_group": "C2/c", "property": "Seebeck coefficient against doping and temperature", "of": {"carriers": "electrons"}, "method": {"name": "Boltzmann equation at a constant relaxation time, on HSE06's bands with spin–orbit coupling, as our own script fitted them to its levels and r²SCAN's", "program": "The DFT code and BoltzTraP2 26.3.1", "known_error": "In our tests on five undoped semimetals at 300 K, it had the wrong sign in two, and missed the measured coefficients by 8 to 79 μV/K, while it gave another, Fe₂VAl, a false gap of about 1 eV. In later tests with the DFT code on ScAs and WSi₂, whose bands overlap by over 1 eV, it had the right signs, and missed their small coefficients by up to 7 μV/K. Our only test on a doped crystal whose bands overlap by over 0.1 eV in r²SCAN was Cu₃SbSe₄, which is really a semiconductor, and there it missed measured coefficients by up to 370 μV/K."}, "notes": ["BoltzTraP2 interpolated the bands from 741 k-points that symmetry leaves distinct, and misses further points near the edges by about 8 meV.", "Each mass is that of one parabolic band with as many electrons and the same conductivity or Seebeck coefficient. Those are of the electrons alone, and count the undoped crystal's own among them.", "The values without an axis are for grains of all orientations side by side. In so low a symmetry the axes are the conductivity's principal ones, which are found anew at each doping and temperature.", "While one sign of carrier conducts, the coefficient depends on how the relaxation time changes with energy, and not on its length. The second set of values has scattering in proportion to the density of states, which in doped crystals missed measurements by more, nearly always falling short, and sometimes had the wrong sign. Among undoped semimetals it had the measured sign in CoSi, NbP, NbAs, TaAs and ScAs, but on r²SCAN's bands not in Fe₂VAl.", "Doping only moves the Fermi level in the static crystal's bands, which is crude at 10²¹ per cm³. Phonon drag and polarons are left out, and whether the crystal can be so doped or so heated isn't calculated."], "caution": "Some of these results are doubtful; see the notes after them.", "structure": {"cell": {"a": 9.816, "b": 5.656, "c": 7.786, "beta": 102.49}, "sites": [["Ca", "8f", 0.1499, 0.1365, 0.1496], ["Pt", "8f", 0.1303, 0.3658, 0.5031], ["Ga", "4e", 0, 0.6264, 0.25]], "relaxed_in": "r²SCAN", "starting_structure": "a calculated one from the Materials Project"}, "values": {"seebeck_coefficient_microvolt_per_K": null}, "ground_state": {"method": "r²SCAN", "program": "dft", "energy_above_hull_meV_per_atom": 0, "magnetic_order": "none"}, "notes_on_the_results": {"notes": ["The fit to HSE06's levels misses by more than our check allows. So the figures are only a guide, and aren't counted as this crystal's values.", "The bands are r²SCAN's, corrected by a fit to HSE06's own levels at 62 k-points. Near the edges the fit misses a point that is left out of it by about 30 meV, on average.", "The bands have an overlap of 0.71 eV, against an overlap of 0.50 eV in r²SCAN with spin–orbit coupling. A narrow gap or an overlap can change much with the method, and these results with it. HSE06 was made self-consistent on a thin k-mesh, which can widen a narrow gap by about 0.05 eV.", "Within 0.3 eV of their bottom, the conduction bands have minima at a point near k = (0.29, 0.48, 0.1) (4 valleys). Here k is in the reciprocal axes of the conventional cell. Valleys with a barrier of under 15 meV between them count as one.", "If the real crystal has a gap, even HSE06 may leave it too narrow or closed, since the structure was relaxed without one, which can move the bonds that set it.", "The undoped crystal's own electrons and holes change the coefficient by 10 μV/K or more up to 10²¹ per cm³ at 300 K, up to 10²¹ at 600 K and up to 10²¹ at 900 K, and the second set's often at heavier doping and lower temperature too. Those values, of which some even have their sign reversed, hang on the overlap, and on giving electrons and holes the same relaxation time.", "The undoped values hang on the overlap, and the coefficient above all on the assumption that electrons and holes have the same relaxation time. At 300, 600 and 900 K the two sets disagree even in its sign, so the bands alone don't settle it.", "No doping that was calculated gives the coefficient the carriers' own sign, so they have no power factor."]}, "run_times": {"this_property": ["r²SCAN+SOC single point with band energies, 13 runs (10 atoms, 240 k-points): from 24 s (bands at 8 k-points) to 60 s (bands at 99 k-points) on 16 vCPUs (AMD EPYC), summing to 9.2 min.", "Gaussian-process model of a hybrid's correction to the bands, 5 runs: 2 s each on 4 vCPUs (AMD EPYC), summing to 10 s.", "HSE06+SOC single point with band energies, 4 runs (10 atoms, 18 k-points, light settings): from 7.4 min (bands at 12 k-points) to 11 min (bands at 18 k-points) on 16 vCPUs (AMD EPYC), summing to 35 min.", "BoltzTraP2, band interpolation and Boltzmann transport (10 atoms, 10 bands, 741 irreducible k-points): 37 s on 4 vCPUs (AMD EPYC).", "BoltzTraP2, band interpolation and search for valleys (10 atoms, 10 bands, 741 irreducible k-points): 33 s on 4 vCPUs (AMD EPYC).", "Together these used 12 vCPU-hours."]}}